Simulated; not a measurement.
{"subject": "Si₃Ge with Sb on 3.12% of the Ge sites (3.8×10²⁰ cm⁻³)", "series": ["Dopants on 3.12% of the Ge sites of Si₃Ge (3.8×10²⁰ cm⁻³)", "Sb on Ge in Si₃Ge"], "host": {"name": "Si₃Ge", "space_group": "P-4m2", "conventional_vectors_ang": {"a": [0.0, -3.886, 0.0], "b": [3.886, 0.0, 0.0], "c": [0.0, 0.0, 5.493]}, "about": "Its lattice was relaxed beforehand in our DFT code, with r²SCAN. It's an ordered model of an alloy whose real crystals are usually disordered.", "conduction_edge_at": "M", "valence_edge_at": "Γ"}, "cell": {"about": "One neutral dopant in a periodic cell with the undoped lattice, so the dopants form an ordered array, all of them substitutional, with no pairs, clusters or compensating defects. It doesn't show whether so much can be dissolved, or how much of it would be active in a real sample. In particular, one neutral dopant can't form a negative DX centre by taking another's electron.", "formula": "Ge31Si96Sb", "nearest_dopants_apart_ang": 15.5, "vectors_ang": [[7.771, 7.771, 10.985], [7.771, -7.771, -10.985], [-7.771, 7.771, -10.985]]}, "structure": {"method": "r²SCAN in VASP 6.6.1 (our patched build), on a k-mesh of 3×3×3, through Γ, with our own optimiser. PBEsol first relaxed 6 starts with no symmetry in a cell of 64 atoms: the dopant on its site, with its neighbours moved out or in, with a bond broken in either of two ways, and shaken. r²SCAN then relaxed the lowest few there, each with the symmetry that it nearly had, and the best once more with no symmetry and a bond stretched. The lowest, and up to three others that might be lower at this concentration, were then relaxed in this cell. A form with less symmetry is taken only if it's lower by about 0.03 eV. In r²SCAN, a dopant whose valence differs from the replaced atom's began with a moment, and unless one is given lost it, or was lower without it. A hybrid's own relaxation, which wasn't run, might trap a carrier that this leaves free.", "site": "Ge site, beside 4 Si", "point_group": "-42m", "keeps_the_site's_symmetry": true, "dopant's_move_ang": 0.0, "bonds_ang": ["Si 2.564", "Si 2.564", "Si 2.564", "Si 2.564"], "the_replaced_atom's_bonds_ang": ["Si 2.396", "Si 2.396", "Si 2.396", "Si 2.396"], "atoms_near_the_dopant_ang": ["Sb 0.000 0.000 0.000", "Si 0.000 2.080 1.500", "Si 2.080 0.000 -1.500", "Si -2.080 0.000 -1.500", "Si 0.000 -2.080 1.500", "Si 1.971 1.951 2.773", "Si 1.951 1.971 -2.773", "Si -1.951 -1.971 -2.773", "Si -1.971 -1.951 2.773", "Si -1.951 1.971 -2.773", "Si 1.971 -1.951 2.773", "Si 1.951 -1.971 -2.773", "Si -1.971 1.951 2.773", "Ge 0.000 3.925 -0.017", "Ge 3.925 0.000 0.017", "Ge 0.000 -3.925 -0.017", "Ge -3.926 0.000 0.017"]}, "lattice_strain": {"method": "r²SCAN in VASP 6.6.1 (our patched build): the doped cell's stress, less the undoped cell's and corrected for the plane waves' cutoff and the forces left on its atoms, over the host's stiffness. This is the strain that would free the cell, to first order, averaged over the dopant's orientations. It includes the free carriers' own effect. The bands below are at the undoped lattice, and the gap's further change is the undoped host's under this strain, in r²SCAN.", "known_error": "Against measured lattices, for 17 dopants in Si, Ge, diamond, GaAs, GaSb and two oxides, the median error in the strain over the dopants' density was 0.25 Å³, or 9%, with every sign right, which passed our check. In those oxides, Nb's in SrTiO₃ was 1% too large, and Sn's in In₂O₃ 37% too small. It has no layered host. ", "mean_linear_strain_percent": 0.095, "by_axis_percent": {"across c": 0.049, "along c": 0.186}, "linear_strain_over_the_dopants'_density_ang3": 2.52, "gap's_further_change_eV": -0.002}, "bands": {"method": "Each method is a self-consistent run in VASP 6.6.1 (our patched build) on the structure above, with a Gaussian smearing of 0.08 eV and no spin–orbit coupling. Our own script unfolds its orbitals by projecting them on the host's Bloch states. A doped cell's band edge is where most of the weight of the host's edge state has gone, so the dopant's own states may lie in the gap beyond it. Where the dopant splits degenerate states, an edge or valley is the mean of those that fold onto one k-point of the cell. Changes are from the same cell with no dopant, and an edge's own shift is against the mean potential at the cores of the host's atoms beyond the dopant's neighbours. A share on an atom is that of the weight within all the atoms' spheres. Carriers count as free where over half of their orbital (or 35%, if that gives a whole number of them) lies on the host's few states nearest the edge, or nearly all on its nearest dozen, and the edge itself holds some. Two filled orbitals that share one such state evenly count as one. The plane waves reach 330 eV, with the PAW files Ge_GW, Sb_GW and Si_GW. The undoped host's Fermi surface for that many carriers comes from fine k-meshes of its primitive cell, in the same method, at 0 K, and gives the rigid bands' values. The unfolded band's shift and slope at 2 pairs of k-points then give the values with the dopant, and those with the same carriers in a uniform background in its place. Those points lie away from the array's Bragg planes, on HSE06's surface for the nearest of 0.5, 1, 2 or 3 carriers in the cell. An ordered array also slows an orbital just by mixing in the host's states that it folds nearby, as a random alloy wouldn't. So the slope is divided by that which the same mixture of up to 14 of the nearest would have in the rigid bands. The Fermi level and the edges keep the array's repulsion between those states, except among nearly level ones, whose mean is taken. The optical mass is ne²/ε₀ωp², with ωp unscreened, so a measured plasma edge lies lower by about √ε∞. It has no enhancement by phonons. None of these functionals has the carriers' dynamical screening, which narrows a real doped crystal's gap, and only the hybrid has part of their exchange. The array folds host states near the conduction edge onto each other, and the dopant's self-consistent potential mixes them. The scattering potential is the root-mean-square matrix element between those that first become nearly level, about 0.21 eV from the edge and 0.57 Å⁻¹ apart, times the cell's volume. Where a second band is nearly level at the same wavevector, the mean includes the element with it too, which may be zero by symmetry. In the Born approximation the rate of scattering between them goes as its square. It isn't a mobility, and says nothing of scattering between other states. It's left out where the dopant mixes them strongly with further levels.", "known_error": "The masses missed our check against measured plasma energies: for 10 pairs of host and dopant, HSE06's median error was 32%, and the meta-GGAs' 19 to 34%. In HSE06, Mo in In₂O₃ got no mass, and counts as a miss. P in Ge was within 1%, Sn in In₂O₃ about 10% too light, C in GaAs 45% too heavy, and Nb in SrTiO₃ 65% too light. Two labs' masses for Al in ZnO themselves differ by a factor of 1.8. The rise of the absorption edge, or of the Fermi level over the valence edge, missed our check: for 10 donors in oxides and GaN, HSE06's was always above the measured one, by a median of 0.24 eV, or 82%, and the meta-GGAs' by 0.23 to 0.29 eV. It had the right order in 39 of the 41 pairs of one lab's samples that differ by over 0.05 eV. The gap's narrowing by carriers missed our check: for Si in β-Ga₂O₃ and Zn in GaAs, HSE06 gave only about 12% of that inferred from measurements, and the meta-GGAs about 5%. In our tests on F in ZnO and Al in Si, a cutoff of 620 eV with finer grids moved the meta-GGAs' change of gap, Fermi level and mass by at most 1%. For Al in 54 atoms of Si, a finer k-mesh moved HSE06's by 3%, 1% and under 1%. The array's shape matters. For 147 dopants in two shapes of cell, scaled to one concentration, r²SCAN's change of gap differed by a median of 0.012 eV (28% of it), and for one in ten by over 0.04 eV, or more than its own size. Between two shapes of cell, for 120 donors and acceptors in r²SCAN, the dopant's effect on the Fermi level differed by a median of 0.006 eV (2% of its depth), and for one in ten by over 0.04 eV (9%). Its effect on the mass differed by under 4% of the mass for nine in ten. ", "HSE06, a screened hybrid": {"k_mesh": "2×2×2, shifted off Γ", "spin": "It was run without spin.", "outcome": "Each dopant gives 1 free electron to the host's conduction band, or 3.8×10²⁰ cm⁻³.", "undoped_gap_eV": 0.905, "gap_change_eV": -0.068, "conduction_edge": {"shift_eV": -0.088, "weight_kept_percent": 97, "on_the_dopant_percent": 4.3}, "valence_edge": {"shift_eV": -0.02, "weight_kept_percent": 100, "on_the_dopant_percent": 1.2}, "next_valleys": [{"band": "conduction", "at": "0.33 of the way from Γ to Z", "from_the_edge_when_undoped_eV": 0.18, "change_eV": 0.04}], "free_electrons": {"with_the_dopant": {"fermi_level_above_the_conduction_edge_eV": 0.312, "fermi_level_above_the_valence_edge_eV": 1.149, "optical_mass_in_electron_masses": 0.413, "unscreened_plasma_energy_eV": 1.12}, "undoped_in_a_uniform_background": {"gap_change_eV": -0.017, "fermi_level_above_the_conduction_edge_eV": 0.301, "optical_mass_in_electron_masses": 0.417, "unscreened_plasma_energy_eV": 1.12}, "undoped_with_rigid_bands": {"fermi_level_above_the_conduction_edge_eV": 0.297, "optical_mass_in_electron_masses": 0.42, "optical_mass_by_axis": {"across c": 0.468, "along c": 0.349}, "unscreened_plasma_energy_eV": 1.11, "states_at_the_fermi_level_per_eV_cm3": 3e+21}}, "band_at_the_fermi_surface": {"slope_over_the_undoped_band's": 1.02, "at_each_pair_of_k_points": [1.03, 1.01], "with_only_the_seven_nearest_put_down_to_the_array": 1.02, "with_the_array's_own_slowing": 0.99, "weight_kept_percent": 97, "on_the_dopant_percent": 4.3, "mostly_in_its_shell": "s", "on_the_replaced_atom_when_undoped_percent": 1.3}, "scattering_potential_for_electrons_eV_ang3": 4.0}, "r²SCAN, a meta-GGA": {"k_mesh": "4×4×4, shifted off Γ", "spin": "It was run without spin.", "outcome": "Each dopant gives 1 free electron to the host's conduction band, or 3.8×10²⁰ cm⁻³.", "undoped_gap_eV": 0.553, "gap_change_eV": -0.046, "conduction_edge": {"shift_eV": -0.067, "weight_kept_percent": 97, "on_the_dopant_percent": 4.0}, "valence_edge": {"shift_eV": -0.021, "weight_kept_percent": 100, "on_the_dopant_percent": 1.2}, "next_valleys": [{"band": "conduction", "at": "0.33 of the way from Γ to Z", "from_the_edge_when_undoped_eV": 0.189, "change_eV": 0.034}], "free_electrons": {"with_the_dopant": {"fermi_level_above_the_conduction_edge_eV": 0.307, "fermi_level_above_the_valence_edge_eV": 0.814, "optical_mass_in_electron_masses": 0.428, "unscreened_plasma_energy_eV": 1.1}, "undoped_in_a_uniform_background": {"gap_change_eV": 0.0, "fermi_level_above_the_conduction_edge_eV": 0.298, "optical_mass_in_electron_masses": 0.431, "unscreened_plasma_energy_eV": 1.1}, "undoped_with_rigid_bands": {"fermi_level_above_the_conduction_edge_eV": 0.299, "optical_mass_in_electron_masses": 0.43, "optical_mass_by_axis": {"across c": 0.476, "along c": 0.361}, "unscreened_plasma_energy_eV": 1.1, "states_at_the_fermi_level_per_eV_cm3": 3.1e+21}, "rigid_bands'_change_with_spin_orbit_coupling": {"fermi_level's_depth_eV": -0.001, "optical_mass_percent": 0}}, "band_at_the_fermi_surface": {"slope_over_the_undoped_band's": 1.01, "at_each_pair_of_k_points": [1.01, 1.0], "with_only_the_seven_nearest_put_down_to_the_array": 1.01, "with_the_array's_own_slowing": 0.98, "weight_kept_percent": 97, "on_the_dopant_percent": 4.1, "mostly_in_its_shell": "s", "on_the_replaced_atom_when_undoped_percent": 1.3}, "scattering_potential_for_electrons_eV_ang3": 3.0}, "TASK, a meta-GGA made for band gaps": {"k_mesh": "4×4×4, shifted off Γ", "spin": "It was run without spin.", "outcome": "Each dopant gives 1 free electron to the host's conduction band, or 3.8×10²⁰ cm⁻³.", "undoped_gap_eV": 0.757, "gap_change_eV": -0.068, "conduction_edge": {"shift_eV": -0.091, "weight_kept_percent": 97, "on_the_dopant_percent": 4.0}, "valence_edge": {"shift_eV": -0.023, "weight_kept_percent": 100, "on_the_dopant_percent": 1.2}, "next_valleys": [{"band": "conduction", "at": "0.33 of the way from Γ to Z", "from_the_edge_when_undoped_eV": 0.254, "change_eV": 0.05}], "free_electrons": {"with_the_dopant": {"fermi_level_above_the_conduction_edge_eV": 0.359, "fermi_level_above_the_valence_edge_eV": 1.047, "optical_mass_in_electron_masses": 0.425, "unscreened_plasma_energy_eV": 1.11}, "undoped_in_a_uniform_background": {"gap_change_eV": -0.014, "fermi_level_above_the_conduction_edge_eV": 0.35, "optical_mass_in_electron_masses": 0.43, "unscreened_plasma_energy_eV": 1.1}, "undoped_with_rigid_bands": {"fermi_level_above_the_conduction_edge_eV": 0.347, "optical_mass_in_electron_masses": 0.431, "optical_mass_by_axis": {"across c": 0.493, "along c": 0.344}, "unscreened_plasma_energy_eV": 1.1, "states_at_the_fermi_level_per_eV_cm3": 2.8e+21}}, "band_at_the_fermi_surface": {"slope_over_the_undoped_band's": 1.01, "at_each_pair_of_k_points": [1.02, 1.01], "with_only_the_seven_nearest_put_down_to_the_array": 1.02, "with_the_array's_own_slowing": 0.99, "weight_kept_percent": 96, "on_the_dopant_percent": 4.2, "mostly_in_its_shell": "s", "on_the_replaced_atom_when_undoped_percent": 1.3}, "scattering_potential_for_electrons_eV_ang3": 13.0}, "LAK, a meta-GGA made for gaps and bonding": {"k_mesh": "4×4×4, shifted off Γ", "spin": "It was run without spin.", "outcome": "Each dopant gives 1 free electron to the host's conduction band, or 3.8×10²⁰ cm⁻³.", "undoped_gap_eV": 0.928, "gap_change_eV": -0.05, "conduction_edge": {"shift_eV": -0.071, "weight_kept_percent": 97, "on_the_dopant_percent": 4.5}, "valence_edge": {"shift_eV": -0.021, "weight_kept_percent": 100, "on_the_dopant_percent": 1.2}, "next_valleys": [{"band": "conduction", "at": "0.33 of the way from Γ to Z", "from_the_edge_when_undoped_eV": 0.156, "change_eV": 0.036}], "free_electrons": {"with_the_dopant": {"fermi_level_above_the_conduction_edge_eV": 0.276, "fermi_level_above_the_valence_edge_eV": 1.154, "optical_mass_in_electron_masses": 0.437, "unscreened_plasma_energy_eV": 1.09}, "undoped_in_a_uniform_background": {"gap_change_eV": 0.003, "fermi_level_above_the_conduction_edge_eV": 0.266, "optical_mass_in_electron_masses": 0.438, "unscreened_plasma_energy_eV": 1.09}, "undoped_with_rigid_bands": {"fermi_level_above_the_conduction_edge_eV": 0.268, "optical_mass_in_electron_masses": 0.438, "optical_mass_by_axis": {"across c": 0.484, "along c": 0.367}, "unscreened_plasma_energy_eV": 1.09, "states_at_the_fermi_level_per_eV_cm3": 3.2e+21}}, "band_at_the_fermi_surface": {"slope_over_the_undoped_band's": 1.0, "at_each_pair_of_k_points": [1.01, 1.0], "with_only_the_seven_nearest_put_down_to_the_array": 1.0, "with_the_array's_own_slowing": 0.97, "weight_kept_percent": 96, "on_the_dopant_percent": 4.6, "mostly_in_its_shell": "s", "on_the_replaced_atom_when_undoped_percent": 1.3}, "scattering_potential_for_electrons_eV_ang3": 4.0}, "agreement": "The methods agree on the number of free carriers. At the undoped lattice the gap narrows in HSE06, r²SCAN, TASK and LAK. Against the rigid bands', the optical mass changes by no more than 8% in HSE06, r²SCAN, TASK and LAK."}, "run_times": ["PBEsol relaxation of a doped cell in VASP, 6 runs (64 atoms): 209 to 547 s each on 8 vCPUs (AMD EPYC).", "r²SCAN relaxation of a doped cell in VASP (64 atoms): 895 s on 16 vCPUs (AMD EPYC).", "r²SCAN relaxation of a doped cell in VASP, 2 runs (64 to 128 atoms): 1,082 to 1,092 s each on 32 vCPUs (AMD EPYC).", "r²SCAN bands of the doped cell in VASP (128 atoms): 1,417 s on 32 vCPUs (Intel Xeon).", "r²SCAN stress of the doped cell in VASP (128 atoms): 1,732 s on 32 vCPUs (AMD EPYC).", "r²SCAN stress of the undoped cell in VASP (128 atoms): 2,917 s on 32 vCPUs (AMD EPYC).", "r²SCAN bands of the undoped cell in VASP (128 atoms): 1,447 s on 32 vCPUs (AMD EPYC).", "r²SCAN bands of the undoped cell with carriers in a uniform background in VASP (128 atoms): 1,881 s on 32 vCPUs (AMD EPYC).", "TASK bands of the doped cell in VASP (128 atoms): 1,184 s on 32 vCPUs (AMD EPYC).", "TASK bands of the undoped cell in VASP (128 atoms): 2,123 s on 32 vCPUs (AMD EPYC).", "TASK bands of the undoped cell with carriers in a uniform background in VASP (128 atoms): 1,611 s on 32 vCPUs (AMD EPYC).", "LAK bands of the doped cell in VASP (128 atoms): 1,346 s on 32 vCPUs (Intel Xeon).", "LAK bands of the undoped cell in VASP (128 atoms): 1,514 s on 32 vCPUs (AMD EPYC).", "LAK bands of the undoped cell with carriers in a uniform background in VASP (128 atoms): 1,284 s on 32 vCPUs (AMD EPYC).", "HSE06 bands of the doped cell in VASP (128 atoms): 12,584 s on 32 vCPUs (Intel Xeon).", "HSE06 bands of the undoped cell in VASP (128 atoms): 10,335 s on 32 vCPUs (AMD EPYC).", "HSE06 bands of the undoped cell with carriers in a uniform background in VASP (128 atoms): 11,330 s on 32 vCPUs (AMD EPYC)."]}